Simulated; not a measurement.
{"formula": "BaAu3Bi", "space_group": "C2/m", "property": "electric field gradients and quadrupole couplings", "method": {"name": "r²SCAN+rVV10", "program": "dft", "known_error": "These runs use's own PAW data, which differ from the ground state's."}, "notes": ["Spin–orbit coupling is left out, which can move the gradients at and beside Au and Bi. In our tests it moved some heavy elements' by next to nothing, and Bi's in Bi₂Se₃ by over half."], "structure": {"cell": {"a": 12.359, "b": 6.638, "c": 6.319, "beta": 91.85}, "sites": [["Ba", "4i", 0.2491, 0, 0.2506], ["Au", "4g", 0, 0.221, 0], ["Au", "4i", 0.1508, 0, 0.7541], ["Au", "4i", 0.3658, 0, 0.7747], ["Bi", "4h", 0, 0.2501, 0.5]], "relaxed_in": "r²SCAN+rVV10", "starting_structure": "a calculated one from the Alexandria database"}, "values": {"sites": {"Ba": {"Vzz_1e21_V_per_m2": 6.25, "asymmetry": 0.5, "isotope": "137Ba", "quadrupole_coupling_size_MHz": 35.7, "highest_NQR_line_MHz": 18.6}, "Au1": {"Vzz_1e21_V_per_m2": 6.27, "asymmetry": 0.22, "isotope": "197Au", "quadrupole_coupling_size_MHz": 83.0, "highest_NQR_line_MHz": 41.8}, "Au2": {"Vzz_1e21_V_per_m2": -23.5, "asymmetry": 0.25, "isotope": "197Au", "quadrupole_coupling_size_MHz": 310, "highest_NQR_line_MHz": 157}, "Au3": {"Vzz_1e21_V_per_m2": -20.5, "asymmetry": 0.41, "isotope": "197Au", "quadrupole_coupling_size_MHz": 271, "highest_NQR_line_MHz": 139}, "Bi": {"Vzz_1e21_V_per_m2": -64.1, "asymmetry": 0.02, "Vzz_axis": "along a", "isotope": "209Bi", "quadrupole_coupling_size_MHz": 654, "highest_NQR_line_MHz": 109}}}, "ground_state": {"method": "r²SCAN+rVV10", "program": "dft", "energy_above_hull_meV_per_atom": 74, "magnetic_order": "none"}, "notes_on_the_results": {"notes": ["The gradients are for atoms at rest. Vzz is the tensor's principal value of largest size. A coupling is the size of eQVzz/h, for the isotope's tabulated quadrupole moment Q (Stone, IAEA, INDC(NDS)-0833, 2021, and for Bi arXiv:2503.19488). A site's number counts its element's sites in the structure's order.", "By Löwdin's projections in the DFT code, Bi's p orbital along the axis of Vzz holds 1.33 electrons, and the two across it 1.06 each on average. These counts move charge from anions to cations, so they compare only between sites with like neighbours, and to about 0.03 electron. In our tests such counts followed large changes of a gradient, but not always those of about 10%.", "The gradient at Au1, Au2 and Au3 is less sure than the known error says. Those of linear gold(I) were 11 to 38% too small, and those of square-planar gold(III) up to 1.9 mm/s off, most of all where the measured one is near zero.", "At Ba, Au1, Au2 and Au3, a coarser mesh of k-points may change the gradient by up to a quarter, or by 0.04 × 10²¹ V/m² where it is small."]}, "run_times": {"this_property": ["r²SCAN+rVV10 single point with electric field gradients (10 atoms, 1,760 k-points): 51 s on 16 vCPUs (Intel Xeon).", "r²SCAN+rVV10 single point with electric field gradients on a coarser k-mesh as a check (10 atoms, 720 k-points): 2.9 min on 4 vCPUs (Intel Xeon).", "r²SCAN+rVV10 single point (10 atoms, 320 k-points): 23 s on 16 vCPUs (AMD EPYC).", "Together these used 31 vCPU-minutes."]}}